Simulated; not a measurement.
{"conductor": "WSi2 (C11b)", "boundary": "(3 3 10)[1-10] symmetric tilt boundary", "disorientation_deg": 88, "series": ["The resistance of grain boundaries in WSi2 (C11b): symmetric tilt about [1-10]", "The resistance of the (3 3 10)[1-10] symmetric tilt boundary in C11b conductors"], "method": "Landauer transmission at zero bias between two semi-infinite perfect crystals, from plane-wave PAW DFT in our DFT code, in r²SCAN, PBEsol, LAK (the meta-GGA of Lebeda, Aschebrock and Kümmel) and PBEsol+SOC (with spin–orbit coupling), all on one structure. The junction's potential comes from a slab of 386 atoms, with about 25 Å or more of each crystal, k-points that span 57 Å or more, Fermi–Dirac occupations at 300 K and no search for lower electronic states. Each crystal's potential comes from a bulk run of its own. The plane waves fade out smoothly around 330 eV in r²SCAN, 330 eV in PBEsol, 570 eV in LAK and 330 eV in PBEsol+SOC. The conductance per area, G, is averaged over the electrons' energies at 300 K, with the atoms at rest, and is summed over 565 inequivalent k-points in r²SCAN, which the program refined. With G₁ and G₂ the perfect crystals' ballistic conductances, the specific resistance is 1/G − (1/G₁ + 1/G₂)/2, a formula that takes the arriving electrons' directions to be randomised. 1 fΩ m² is 10⁻¹⁵ Ω m². In r²SCAN, PBEsol, LAK and PBEsol+SOC we left out the program's second self-consistent run, at 300 K and on refined k-points.", "structure_found_by": "The clean boundary is flat, ordered and at 0 K. 3,207 trials on interatomic potentials, ranked by the learned potential PET-MAD, proposed its forms, at the crystal's own composition. r²SCAN relaxed the best in a periodic bicrystal, whose boundaries are about 14 Å apart, and this is the lowest that ended soundly, or the simplest that ties with it. It was then set between two perfect crystals at r²SCAN's lattice, which were held at the offset of that bicrystal's grains, and r²SCAN relaxed the 20 Å between them again, in a slab with about 7 Å or more of each.", "tests": "On 15 ordered grain boundaries in 11 conductors, 25 Å of each crystal in the slab changed the resistance by at most 0.5%. Relaxing a region about 10 Å thicker around each of those boundaries changed its resistance by at most 2%. As a second code, SIESTA with TBtrans repeated 200 of our smaller ordered boundaries in PBEsol, on the same structures and by the same formula. Of those, 95 had a guest, and 183 were drawn at random. It gave no result on 2 more. Our DFT code's whole resistance differed from SIESTA's by a median 1.3%, and by at most 20%.", "lab_check": "We found no usable measurement of the resistance of a boundary or fault in such a compound. On elemental metals' clean boundaries this method missed its lab check, as in earlier studies, since real polycrystals resisted up to several times as much.", "doubts": ["Some of these results are doubtful; see the notes after them."], "results": {"r²SCAN": {"specific_resistance_fOhm_m2": 9.75, "conductance_per_fOhm_m2": 0.06144, "perfect_crystal's_ballistic_conductance_per_fOhm_m2": 0.153, "percent_of_channels_reflected": 59.9, "program's_estimate_of_the_k_sum's_error_in_the_conductance_percent": 0.9}, "PBEsol": {"specific_resistance_fOhm_m2": 9.29, "conductance_per_fOhm_m2": 0.06524, "perfect_crystal's_ballistic_conductance_per_fOhm_m2": 0.166, "percent_of_channels_reflected": 60.6, "program's_estimate_of_the_k_sum's_error_in_the_conductance_percent": 1.0}, "LAK": {"specific_resistance_fOhm_m2": 9.88, "conductance_per_fOhm_m2": 0.05977, "perfect_crystal's_ballistic_conductance_per_fOhm_m2": 0.146, "percent_of_channels_reflected": 59.1, "program's_estimate_of_the_k_sum's_error_in_the_conductance_percent": 0.9}, "PBEsol+SOC": {"specific_resistance_fOhm_m2": 8.85, "conductance_per_fOhm_m2": 0.06645, "perfect_crystal's_ballistic_conductance_per_fOhm_m2": 0.161, "percent_of_channels_reflected": 58.8, "program's_estimate_of_the_k_sum's_error_in_the_conductance_percent": 0.9}}, "range_across_methods_as_percent_of_their_mean": 11.0, "resistivity_that_one_such_boundary_across_a_line_every_10_nm_would_add_uOhm_cm": {"r²SCAN": 97.5, "PBEsol": 92.9, "LAK": 98.8, "PBEsol+SOC": 88.5}, "copper_calculated_likewise": {"boundary": "Σ5 (210)[001] symmetric tilt boundary", "specific_resistance_fOhm_m2": {"r²SCAN": 0.142, "PBEsol": 0.14, "LAK": 0.146}, "this_boundary's_over_that": {"r²SCAN": 69, "PBEsol": 66, "LAK": 68}}, "the_boundary": {"about": "In r²SCAN, for the clean boundary in the periodic bicrystal. A bond joins unlike atoms within 3.27 Å. An atom is disturbed if its neighbours lie, as a root mean square, over a tenth of the shortest bond from their places in either grain.", "lattice_constants_A": [3.212, 3.212, 7.804], "energy_J_m2": 2.247, "excess_volume_A3_per_A2": 0.29, "repeat's_area_A2": 74.1, "the_boundary's_plane_is": "no mirror or glide plane", "disturbed_atoms_per_nm2": 40.5, "net_bonds_missing_per_nm2": 13.5, "shortest_distances_A": {"bicrystal": {"Si–Si": 2.29, "Si–W": 2.43, "W–W": 2.94}, "bulk": {"Si–Si": 2.58, "Si–W": 2.61, "W–W": 3.21}}}, "its_electrons": {"method": "r²SCAN", "percent_reflected_at_0.15_eV_below_the_Fermi_level_at_it_and_0.15_eV_above": [62, 60, 57], "least_and_most_Bader_charge_e": {"between_the_crystals": {"Si": [-0.27, 0.03], "W": [0.05, 0.24]}, "in_the_lower_crystal": {"Si": -0.04, "W": 0.08}}}, "structure": {"repeat_in_the_plane_A": [[4.5419, 0.0, 0.0], [0.0, 16.308, 0.0]], "lower_crystal": {"fills_the_heights_below_A": 3.772, "vectors_A": [[-4.5419, 0.0, 0.0], [0.0, -16.308, 0.0], [2.2709, 5.9631, 0.5433]], "atoms_A": [["W", 4.024, 12.231, 6.937], ["Si", 4.024, 10.355, 8.756], ["Si", 4.024, 8.505, 10.551]]}, "atoms_between_A": [["Si", 1.754, 5.614, 3.863], ["Si", 4.025, 2.171, 4.023], ["W", 1.753, 15.027, 4.232], ["Si", 4.024, 11.566, 4.403], ["Si", 1.753, 8.138, 4.571], ["W", 4.026, 4.681, 4.763], ["Si", 1.755, 1.224, 4.948], ["Si", 4.023, 14.093, 5.114], ["W", 1.752, 10.646, 5.321], ["Si", 4.024, 7.194, 5.497], ["Si", 1.757, 3.753, 5.656], ["W", 4.026, 0.295, 5.854], ["Si", 1.752, 13.146, 6.042], ["Si", 4.022, 9.715, 6.211], ["W", 1.755, 6.264, 6.391], ["Si", 4.03, 2.802, 6.568], ["Si", 1.755, 15.678, 6.75], ["W", 4.02, 12.218, 6.948], ["Si", 1.749, 8.763, 7.135], ["Si", 4.027, 5.335, 7.28], ["W", 1.763, 1.871, 7.475], ["Si", 4.023, 14.728, 7.672], ["Si", 1.748, 11.28, 7.846], ["W", 4.02, 7.848, 8.027], ["Si", 1.754, 4.401, 8.217], ["Si", 4.034, 0.951, 8.373], ["W", 1.749, 13.802, 8.571], ["Si", 4.017, 10.338, 8.797], ["Si", 1.751, 6.918, 8.938], ["W", 4.035, 3.447, 9.079], ["Si", 1.764, 0.011, 9.316], ["Si", 4.012, 12.845, 9.438], ["W", 1.748, 9.408, 9.699], ["Si", 4.022, 5.977, 9.832], ["Si", 1.772, 2.533, 9.995], ["W", 4.035, 15.382, 10.231], ["Si", 1.739, 11.939, 10.399], ["Si", 4.028, 8.472, 10.587], ["W", 1.757, 5.019, 10.689], ["Si", 4.092, 1.59, 10.916], ["Si", 1.749, 14.485, 11.096], ["W", 3.972, 10.985, 11.32], ["Si", 1.727, 7.427, 11.506], ["Si", 3.96, 4.093, 11.536], ["W", 1.843, 0.665, 11.842], ["Si", 4.017, 13.467, 11.855], ["Si", 1.714, 10.144, 12.185], ["W", 4.024, 6.587, 12.381], ["Si", 1.882, 3.118, 12.583], ["Si", 4.133, 16.123, 12.847], ["W", 1.734, 12.651, 12.887], ["Si", 3.557, 8.966, 13.133], ["W", 4.059, 2.296, 13.374], ["Si", 2.119, 15.041, 13.525], ["Si", 0.552, 4.67, 13.615], ["Si", 3.99, 12.824, 14.133], ["Si", 2.423, 6.887, 14.223], ["W", 0.483, 10.45, 14.374], ["Si", 0.985, 0.812, 14.615], ["W", 2.808, 4.497, 14.861], ["Si", 0.409, 7.969, 14.901], ["Si", 2.659, 11.272, 15.165], ["W", 0.518, 14.741, 15.367], ["Si", 2.828, 1.99, 15.563], ["Si", 0.525, 5.313, 15.893], ["W", 2.699, 8.819, 15.906], ["Si", 0.582, 12.247, 16.212], ["Si", 2.815, 15.581, 16.242], ["W", 0.57, 2.831, 16.428], ["Si", 2.793, 6.331, 16.652], ["Si", 0.45, 9.744, 16.832], ["W", 2.784, 13.173, 17.059], ["Si", 0.514, 0.318, 17.161], ["Si", 2.803, 3.785, 17.349], ["W", 0.507, 7.228, 17.517], ["Si", 2.77, 10.687, 17.753], ["Si", 0.52, 14.131, 17.916], ["W", 2.794, 1.254, 18.049], ["Si", 0.53, 4.691, 18.31], ["Si", 2.778, 8.165, 18.432], ["W", 0.507, 11.601, 18.669], ["Si", 2.791, 15.072, 18.81], ["Si", 0.525, 2.184, 18.951], ["W", 2.793, 5.648, 19.177], ["Si", 0.508, 9.105, 19.375], ["Si", 2.788, 12.555, 19.531], ["W", 0.522, 16.002, 19.721], ["Si", 2.794, 3.126, 19.902], ["Si", 0.519, 6.574, 20.076], ["W", 2.779, 10.025, 20.273], ["Si", 0.514, 13.489, 20.468], ["Si", 2.793, 0.609, 20.613], ["W", 0.522, 4.064, 20.8], ["Si", 2.787, 7.524, 20.998], ["Si", 0.512, 10.956, 21.18], ["W", 2.787, 14.418, 21.358], ["Si", 0.52, 1.562, 21.537], ["Si", 2.79, 4.992, 21.706], ["W", 0.516, 8.448, 21.894], ["Si", 2.785, 11.907, 22.092], ["Si", 0.518, 15.348, 22.251], ["W", 2.79, 2.492, 22.427], ["Si", 0.519, 5.939, 22.634], ["Si", 2.787, 9.378, 22.8], ["W", 0.516, 12.835, 22.985], ["Si", 2.789, -0.016, 23.177], ["Si", 0.518, 3.412, 23.345], ["W", 2.789, 6.873, 23.517], ["Si", 0.517, 10.325, 23.725], ["Si", 2.788, 13.768, 23.885]], "upper_crystal": {"fills_the_heights_above_A": 23.977, "vectors_A": [[4.5419, 0.0, 0.0], [0.0, 16.308, 0.0], [-2.2709, -5.9631, 0.5433]], "atoms_A": [["W", 0.517, 4.077, 20.811], ["Si", 0.517, 5.953, 22.63], ["Si", 0.517, 7.803, 24.425]]}}, "notes_on_the_results": {"doubts": ["In r²SCAN, PBEsol, LAK and PBEsol+SOC: a crystal has few channels. ", "In the transmission's longer slab r²SCAN leaves a force of 0.24 eV/Å on a relaxed atom."]}, "run_times": ["r²SCAN relaxation between two leads, in our DFT code (188 atoms): 580 s on 32 vCPUs (Intel Xeon).", "r²SCAN transmission in our DFT code (386 atoms): 724 s on one H100.", "PBEsol transmission in our DFT code (386 atoms): 684 s on one H100.", "LAK transmission in our DFT code (386 atoms): 1,041 s on one H100.", "PBEsol+SOC transmission in our DFT code (386 atoms): 4,464 s on one H100."]}